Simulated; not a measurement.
{"formula": "Sc2Co3Al", "space_group": "R-3m", "property": "orbital make-up of the electronic states", "method": {"name": "r²SCAN, with Löwdin's projections of the states", "program": "our DFT code", "known_error": "In our tests on 61 crystals, our DFT code and VASP agreed within 0.05 eV on a centre and 1 point on a share nine times in ten, but another choice of orbitals often changes a share by 10 to 60% of itself, and typically moves a centre by 0.1 eV, or by 0.3 for an early metal's d and 0.7 for a metal's p."}, "notes": ["Our DFT code projects the states on free atoms' orbitals, made orthogonal by Löwdin's method, and our own script averages over energy, so counts and shares are approximate.", "A shell's centre is the mean energy of the middle 80% of its filled states, over all its element's atoms, and its marks are the means around their 10% and 90% points. Its count includes its share of the bonds, so a formally empty shell has one too.", "Energies are from the Fermi level, and states are counted down to −12 eV, or −17 for Sc 3d and Al 3p. A shell may have gaps between its marks, so its centre is a mean and needn't be a level. Weight in a distant band can pull a mark far out, and the centre too.", "Densities of states are of both spins, and are converged to about 5%, except beside narrow peaks and in dips. Those at the Fermi level are averaged over about 0.1 eV, so beside a steep edge they take in its tail.", "The rest of the states lies in shells that aren't named, such as most elements' outer s, or in no orbital, as between the atoms. Most metals' empty p shells aren't projected on, so their neighbours' counts and shares take in part of that weight.", "The d shell of Sc is wide enough to take in part of the neighbours' states, so its weight in the filled states and at the Fermi level can be too high.", "The remaining notes are on the crystal's structure and ground state.", "r²SCAN puts the magnetic metals Cr, Fe and Co too low in energy beside many of their compounds, so one that has been made can seem unstable, most of all where that element is among its competing phases.", "r²SCAN can give a metal moments that are too large, or that the real one lacks, and can choose the wrong order."], "caution": "The crystal's structure or ground state is in some doubt; see the notes after the results.", "structure": {"cell": {"a": 4.94, "c": 12.482}, "sites": [["Sc", "6c", 0, 0, 0.3817], ["Co", "9d", 0.5, 0, 0.5], ["Al", "3a", 0, 0, 0]], "relaxed_in": "r²SCAN", "starting_structure": "a calculated one from the Materials Project"}, "values": {"filled_shells": {"Sc 3d": {"electrons_per_atom": 1.9, "centre_eV": -1.99, "lower_mark_eV": -4.6, "upper_mark_eV": -0.4}, "Co 3d": {"electrons_per_atom": 7.8, "centre_eV": -2.56, "lower_mark_eV": -4.1, "upper_mark_eV": -1.1}, "Al 3p": {"electrons_per_atom": 2.7, "centre_eV": -3.11, "lower_mark_eV": -5.4, "upper_mark_eV": -0.7}}, "states_at_the_fermi_level_per_eV_per_atom": 0.59, "mean_states_per_eV_per_atom_in_ranges_from_the_fermi_level": {"−1.5 to 0 eV": 0.79, "−0.3 to 0 eV": 0.6, "0 to 0.3 eV": 0.75, "0 to 1.5 eV": 1.17}, "shares_at_the_fermi_level_percent": {"Co 3d": 44, "Sc 3d": 32, "Al 3p": 11, "the rest": 12}, "states_at_the_fermi_level_per_eV_per_atom_of_its_element": {"Sc 3d": 0.57, "Co 3d": 0.53, "Al 3p": 0.4}}, "ground_state": {"method": "r²SCAN", "program": "our DFT code", "energy_above_hull_meV_per_atom": 13, "magnetic_order": "antiferromagnetic", "kind_of_order_is_decided_in_this_method": false}, "notes_on_the_results": {"notes": ["Within 1.5 eV of the Fermi level the density of states, per eV and atom and averaged over about 0.1 eV, is highest (1.65) at +1.20 eV. Within 1.5 eV of the Fermi level it is lowest (0.56) at −0.10 eV.", "The remaining notes are on the crystal's structure and ground state.", "The crystal lies 13 meV per atom above another structure of this formula, one from Alexandria in space group P6_3/mmc.", "The magnetic order is undecided, since the lowest states are too close to rank with confidence."]}, "run_times": {"this_property": ["Our DFT code, r²SCAN single point with density of states (12 atoms, 9×9×9 k-mesh, 16×16×16 k-mesh for the density of states, spin-polarised): 2.1 min on 16 vCPUs (Intel Xeon)."]}}